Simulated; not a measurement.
{"formula": "Rh", "space_group": "Fm-3m", "property": "relaxed structure and ground state", "method": {"name": "rev-vdW-DF2", "program": "VASP 6.6.1", "in_general": "The crystal is relaxed with density functional theory in VASP, a plane-wave PAW code, using rev-vdW-DF2, a nonlocal van der Waals functional, with spin. DFT starts from a learned potential's guess (PET-MAD or PET-OMat) where that lies near the starting structure, and from the starting structure too where the guess goes far. A few collinear magnetic orders are tried wherever a moment survives, and the relaxation keeps the starting symmetry unless such an order lowers it. All this is at 0 K, for perfectly ordered crystals, without zero-point energy, spin–orbit coupling or a Hubbard U. VASP gives the energies, forces and stresses, and our own optimiser moves the atoms and the cell, with the stress corrected for the finite cutoff."}, "structure": {"cell": {"a": 3.809}, "sites": [["Rh", "4a", 0, 0, 0]], "relaxed_in": "rev-vdW-DF2", "starting_structure": "a measured one from the Crystallography Open Database", "before_relaxation": {"space_group": "Fm-3m", "cell": {"a": 3.803}, "sites": [["Rh", "4a", 0, 0, 0]]}}, "values": {"volume_Å3_per_atom": 13.81, "density_g_per_cm3": 12.37, "formation_energy_eV_per_atom": 0.0, "band_gap_eV": 0.0, "magnetic_order": "none"}, "measured": ["Measured at an unlisted temperature: a = 3.803 Å (Wyckoff, Crystal Structures, volume 1, 1963; COD 9008482). The relaxed volume is 0.5% larger."], "notes_on_the_results": {"notes": ["Relaxed Rh: space group Fm-3m, 1 atom in the primitive cell, 13.81 Å³ per atom, 12.37 g/cm³", "Neighbours: Rh has 12 Rh at 2.69 Å [cuboctahedron].", "Formation energy: 0.000 eV per atom, from fcc Rh (space group Fm-3m).", "Magnetism: no moments. No lower state came from starting with parallel or opposed spins.", "Band gap (rev-vdW-DF2): none, so it is a metal. The density of states at the Fermi level, averaged over about 0.1 eV, is 1.31 per eV per atom."]}, "run_times": {"this_calculation": ["VASP, rev-vdW-DF2 single point, 5 runs (light settings): from 6 s (1 atom, 14×14×14 k-mesh) to 29 s (2 atoms, 1,372 k-points, spin-polarised) on 16 vCPUs, summing to 81 s.", "The learned potential PET-OMat, finite-difference Hessian to precondition DFT's relaxation, 2 runs (1 atom): 10 to 13 s each on 4 vCPUs (Intel Xeon).", "VASP, rev-vdW-DF2 relaxation, 2 runs (1 atom, 3 steps): 19 s (20×20×20 k-mesh) and 30 s (15×15×15 k-mesh) on 16 vCPUs.", "VASP, rev-vdW-DF2 single point with band energies (1 atom, 15×15×15 k-mesh, bands at 256 k-points): 20 s on 16 vCPUs (Intel Xeon).", "Together these used 42 vCPU-minutes."]}}